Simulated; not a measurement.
{"formula": "PbGe4Se5", "space_group": "C2/m", "property": "relaxed structure and formation energy", "method": {"name": "r²SCAN", "program": "dft", "known_error": "On compounds other than oxides and halides in our tests, it missed measured formation enthalpies by 0.06 eV per atom and volumes by 1.6% on average. Its competing phases and elements may have used any of our builds. Put on one zero, their energies agreed within 0.13 meV per atom in nine of ten, but about one magnetic run in fifty ended in another state."}, "notes": ["A learned potential took the relaxation's first steps, and DFT finished it. No distortion of lower symmetry was looked for, except any that an order of spins or orbitals brings, so the crystal may be unstable against one.", "The hull is built from a list of measured and predicted phases of these elements, in the same method. Most of those were relaxed by a learned potential and then loosely by DFT, which in a few left the potential's cell as it was.", "Without spin–orbit coupling, which lowers free atoms of Tl, Pb, Bi and Po, the cohesive energy is too high.", "A label such as Ge1 counts that element's sites, in the structure's order.", "The formation energy is relative to fcc Pb, diamond Ge and trigonal Se.", "Our list of phases has no other structure of this formula, so none was compared.", "Without spin–orbit coupling, the gap in r²SCAN of a compound of Pb, Bi or Po can be far wider than the real one, as it is in PbTe and Bi₂Te₃.", "With spin–orbit coupling a gap in r²SCAN is usually too narrow, so it needn't be nearer the real one than the gap without."], "caution": "Some of these results are doubtful; see the notes after them.", "values": {"formation_energy_eV_per_atom": -0.224, "energy_above_hull_meV_per_atom": 105, "cohesive_energy_eV_per_atom": 3.32, "band_gap_eV": 0.16, "gap_is_direct": false, "least_direct_gap_eV": 0.19, "density_g_per_cm3": 6.23, "volume_Å3_per_atom": 23.78, "magnetic_order": "none", "formation_energy_with_spin_orbit_eV_per_atom": -0.203, "band_gap_with_spin_orbit_eV": 0.0, "states_at_fermi_level_with_spin_orbit_per_eV_per_atom": null, "dimensions_of_bonding": 3, "is_polar": false, "nearest_neighbours_Å": {"Ge–Se": 2.68, "Pb–Se": 3.0}, "neighbours": {"Pb": "6 Se (2 at 3.00 and 4 at 3.02 Å) [PbSe₆ octahedron, angles 84 to 96°]", "Ge1": "6 Se (2 at 2.73, 1 at 2.81 and 3 at 2.93 Å) [GeSe₆ octahedron, angles 86 to 96°]", "Ge2": "6 Se at 2.68 to 2.99 Å [GeSe₆ octahedron, uneven bonds, angles 86 to 93°]", "Se1": "6 Ge (2 at 2.81 and 4 at 2.87 Å)", "Se2": "5 Ge (1 at 2.68, 2 at 2.84 and 2 at 2.93 Å) and 1 Pb at 3.00 Å", "Se3": "4 Ge (2 at 2.73, 1 at 2.93 and 1 at 2.99 Å) and 2 Pb at 3.02 Å"}, "shortest_distances_of_other_pairs_Å": {"Ge–Ge": 3.96}, "lowest_mixture_of_other_formulas": [{"formula": "Pb2Ge2Se5", "space_group": "P2_1/c", "share_of_atoms": 0.45, "formation_energy_eV_per_atom": -0.466, "structure_is_by_analogy": true}, {"formula": "GeSe2", "space_group": "P2_1/c", "share_of_atoms": 0.375, "formation_energy_eV_per_atom": -0.317, "structure_is_from": "the Materials Project"}, {"formula": "Ge", "share_of_atoms": 0.175}], "energy_above_that_mixture_meV_per_atom": 105}, "structure": {"cell": {"a": 13.509, "b": 4.048, "c": 10.002, "beta": 119.61}, "sites": [["Pb", "2a", 0, 0, 0], ["Ge", "4i", 0.1945, 0, 0.7932], ["Ge", "4i", 0.3948, 0, 0.5907], ["Se", "2c", 0, 0, 0.5], ["Se", "4i", 0.2051, 0, 0.3157], ["Se", "4i", 0.3888, 0, 0.1072]], "relaxed_in": "r²SCAN", "before_relaxation": {"source": "a calculated one from the Alexandria database", "space_group": "C2/m", "cell": {"a": 13.577, "b": 4.078, "c": 10.05, "beta": 119.62}, "sites": [["Pb", "2a", 0, 0, 0], ["Ge", "4i", 0.1976, 0, 0.7932], ["Ge", "4i", 0.3982, 0, 0.5949], ["Se", "2c", 0, 0, 0.5], ["Se", "4i", 0.2053, 0, 0.3153], ["Se", "4i", 0.389, 0, 0.1079]]}}, "notes_on_the_results": {"notes": ["The values with spin–orbit coupling rest on a further run, with no atom moved. All the others leave it out. In our tests on four compounds of Pb, formation energies lay 0.12 eV per atom below measured enthalpies on average without the coupling, and 0.03 below with it. Its states at the Fermi level have no value with spin–orbit coupling, since the mesh of k-points doesn't resolve so few.", "With a gap as narrow as this crystal's, r²SCAN can put the wrong valley lowest, as it does in Ge.", "Through its 6 Se, Pb shares edges with 2 Pb and 10 Ge, and corners with 6 Ge. Through its 6 Se, Ge1 shares edges with 3 Pb and 9 Ge, and corners with 2 Pb and 4 Ge (Ge–Se–Ge 173 to 180°). Through its 6 Se, Ge2 shares edges with 2 Pb and 10 Ge, and corners with 1 Pb and 5 Ge (Ge–Se–Ge 173 to 180°).", "No moments survive from a start with parallel spins.", "The band gap is indirect, from the zone-boundary point k = (1, 0, −0.5) to the zone-boundary point k = (0.5, 0.5, −0.5). The least direct gap lies at the zone-boundary point k = (0.5, 0.5, −0.5). Here k is in the reciprocal axes of the conventional cell.", "With spin–orbit coupling it has no gap, as the valence and conduction bands touch."]}, "run_times": {"relaxation_and_ground_state": ["The learned potential PET-MAD, first guess at the structure, which DFT may not use (10 atoms): 11 s on 4 vCPUs (Intel Xeon).", "r²SCAN single point, 5 runs (10 atoms): from 10 s (54 k-points, light settings) to 29 s (180 k-points) on 4 vCPUs (Intel Xeon), summing to 90 s.", "r²SCAN relaxation (10 atoms, 108 k-points, 8 steps): 17 s on 16 vCPUs (Intel Xeon).", "r²SCAN single point with band energies (10 atoms, 108 k-points, bands at 157 k-points): 20 s on 16 vCPUs (Intel Xeon).", "r²SCAN single point with band energies, 2 runs (10 atoms, 108 k-points): 27 s (bands at 22 k-points) and 28 s (bands at 46 k-points) on 4 vCPUs (Intel Xeon).", "r²SCAN+SOC single point with band energies (10 atoms, 54 k-points, bands at 7 k-points): 9 s on 16 vCPUs (Intel Xeon).", "r²SCAN+SOC single point with density of states (10 atoms, 108 k-points, 864-point k-mesh for the density of states): 5.8 min on 16 vCPUs (Intel Xeon).", "Together these used 1.9 vCPU-hours."]}}